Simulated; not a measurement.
{"material": "I4/mmm SrO₂(001) on I4/mmm XeF₂(101)", "family": "junctions of semiconductors and insulators", "design": {"substrate": "XeF2", "film": "SrO2", "fit": 1}, "method": "One abrupt interface between two stoichiometric slabs in vacuum, at 0 K, with the film strained to the substrate. Indices are on the axes of each space group's standard setting. Each crystal was relaxed beforehand in r²SCAN+rVV10 in VASP. The learned potential PET-MAD ranked its faces and endings, and with D3 chose the arrangement, and but for magnetic metals and some other magnets set the film's thinning and inner displacements and each slab's far face, which DFT holds as they are. r²SCAN+rVV10 in our DFT code (PAW, 480 eV, dipole correction) relaxed up to 6 Å on each side of the interface, and the same atoms of each slab alone, for up to three pairs of endings. The values are those of the pair with the highest work of separation less the cost of its two cuts, which is the potential's less what the bare slabs gain in DFT. Band edges are those of the unstrained bulk crystals in HSE06, plus any spin–orbit shift from r²SCAN in VASP, lined up by the atoms' potentials in each slab's middle, and followed to the interface along any field there.", "check_against_measurements": {"summary": "The valence offsets were compared with published measurements on 103 pairs, whatever face was measured, and the conduction offsets on 40, many of them derived from measured gaps. They were 0.91 and 0.93 eV off (root mean square). Half of the valence offsets were within 0.38 eV, but 19 missed by over 1 eV, and the worst by 3.9 eV. Sorted afterwards, those with a face that is said to be made neutral by a partly filled plane, or with a warning of a field, did no better than predicting no change, and those with a gap of over 6 eV were about 1.2 eV off. The work and the dipole are unchecked. About a fifth of the library was added after this comparison: most of its magnets, ordered alloys and semimetals, every crystal of over 24 atoms, and those with Pr, Nd or a noble gas.", "properties": {"valence offset": {"bar": "missed, with a mean error in a change of 0.92 eV, against a bar of 0.35 and 1.76 for predicting no change", "least_change_taken_as_resolved": "0.95 eV"}, "conduction offset": {"bar": "missed, with a mean error in a change of 0.70 eV, against a bar of 0.35 and 1.42 for predicting no change", "least_change_taken_as_resolved": "0.95 eV"}}}, "known_limit": "Our DFT code often warns that a k-mesh, which is shifted off Γ, lacks the crystal's symmetry. For 107 bulk crystals with that warning, the HSE06 gaps were within 0.1 eV of VASP's. Its effect on the slabs is untested.", "warnings": ["Nothing tests how far the two crystals would react in time, or whether this interface could be grown. Other faces, endings or oxygen contents can give very different values."], "substrate": {"formula": "XeF2", "space_group": "I4/mmm", "lattice_lengths_A": [4.113, 4.113, 7.028], "face": "(101)", "cells_in_the_ending": 1, "outer_planes_before_relaxing": "F, Xe at 1.0 Å, F at 2.0 Å", "on_the_relaxed_bare_face": "each element's outermost atom lies at a depth of 0.0 Å for F and 1.0 Å for Xe", "hse06_gap_eV": 3.88, "r2scan_rvv10_gap_without_spin_orbit_coupling_eV": 2.94, "spin_orbit_coupling_included": true, "bare_ionisation_energy_eV": 8.48, "bare_electron_affinity_eV": 4.6}, "film": {"formula": "SrO2", "space_group": "I4/mmm", "lattice_lengths_A": [3.532, 3.532, 6.64], "face": "(001)", "cells_in_the_ending": 1, "outer_planes_before_relaxing": "O, Sr at 0.7 Å, O at 1.5 Å", "on_the_relaxed_bare_face": "each element's outermost atom lies at a depth of 0.0 Å for O and 0.8 Å for Sr", "note": "The lattice lengths are the unstrained crystal's, and the bare levels the strained film's.", "hse06_gap_eV": 4.7, "r2scan_rvv10_gap_without_spin_orbit_coupling_eV": 3.46, "spin_orbit_coupling_included": true, "bare_ionisation_energy_eV": 6.03, "bare_electron_affinity_eV": 1.32}, "fit": "5 cells of SrO₂(001) on 4 of XeF₂(101), with [2-10] along [10-1], in 67.0 Å² and 162 atoms; the film is strained by +4.2% and +3.1% in the plane and −1.7% along its normal", "values": {"valence_offset_eV": 2.01, "conduction_offset_eV": 2.84, "work_of_separation_J_per_m2": 0.41, "shortest_distance_across_A": 2.59, "interface_dipole_eV": -0.44, "alignment": "staggered (type II), with the lower conduction edge in XeF₂ and the higher valence edge in SrO₂"}, "standard_errors": {}, "definitions": {"valence_offset_eV": "The film's valence edge less the substrate's.", "conduction_offset_eV": "The film's conduction edge less the substrate's.", "work_of_separation_J_per_m2": "The energy to part the interface into two relaxed slabs, with the film still strained.", "shortest_distance_across_A": "The shortest distance between an atom of the substrate and one of the film.", "interface_dipole_eV": "How far joining raises the film's levels against the substrate's, from where a common vacuum level puts them."}, "search": ["the learned potential PET-MAD, with D3's dispersion, relaxed 32 placings, and has a work of separation of 0.69 J/m² for this one", "XeF₂ ends, before relaxing and in one cell of its face, in F, Xe at 1.0 Å, F at 2.0 Å", "SrO₂ ends, before relaxing and in one cell of its face, in O, Sr at 0.7 Å, O at 1.5 Å"], "other_endings": [], "bonding": "shortest distance across 2.59 Å (Sr–F, the film's atom first); contacts within 1.17 times their covalent radii and 0.7 Å of both atoms' shortest: Sr–F 6.0 per nm² at 2.59–2.87 Å", "structure": {"cell_A": [[0.0, 8.143, 0.0], [-8.225, 0.0, 0.0], [0.0, 0.0, 53.76]], "symbols": "F Xe F F Xe F F Xe F F Xe F F Xe F F Xe F F Xe F F Xe F F Xe F F Xe F F Xe F F Xe F F Xe F F Xe F F Xe F F Xe F F Xe F F Xe F F Xe F F Xe F F Xe F F Xe F F Xe F F Xe F O Sr O O Sr O O Sr O O Sr O O Sr O O Sr O O Sr O O Sr O O Sr O O Sr O O Sr O O Sr O O Sr O O Sr O O Sr O O Sr O O Sr O O Sr O O Sr O O Sr O O Sr O O Sr O O Sr O O Sr O O Sr O O Sr O O Sr O O Sr O O Sr O O Sr O", "substrate_atoms": 72, "positions_from_the_learned_potential_A": [[-4.14, 7.48, 6.96], [-4.13, 5.76, 8.01], [-4.13, 4.01, 9.05], [-2.06, 5.61, 10.57], [-4.12, 7.95, 11.64], [-4.11, 6.23, 12.71], [-2.06, 7.73, 14.21], [-2.06, 5.98, 15.23], [-2.06, 4.24, 16.26], [-4.11, 5.73, 17.76], [-2.06, 8.06, 18.78], [-2.06, 6.31, 19.8], [-4.11, 7.81, 21.31], [-4.14, 6.11, 22.38], [-4.16, 4.41, 23.55], [-1.99, 5.96, 24.88], [-6.17, 4.06, 26.06], [-4.12, 6.38, 27.07], [-2.08, 3.41, 6.96], [-2.08, 1.69, 8.01], [-2.07, 8.08, 9.05], [-0.01, 1.53, 10.57], [-2.06, 3.88, 11.64], [-2.06, 2.16, 12.71], [-0.0, 3.66, 14.21], [-0.0, 1.91, 15.23], [-0.0, 0.17, 16.26], [-2.06, 1.66, 17.76], [-0.0, 3.99, 18.78], [-0.0, 2.24, 19.8], [-2.06, 3.74, 21.31], [-2.08, 2.02, 22.36], [-2.09, 0.3, 23.48], [-8.12, 1.95, 24.81], [-4.13, 0.01, 25.95], [-2.27, 2.58, 27.17], [-0.02, 7.48, 6.96], [-0.02, 5.76, 8.01], [-0.02, 4.01, 9.05], [-6.17, 5.61, 10.57], [-0.0, 7.95, 11.64], [-0.0, 6.23, 12.71], [-6.17, 7.73, 14.21], [-6.17, 5.98, 15.23], [-6.17, 4.24, 16.26], [-0.0, 5.73, 17.76], [-6.17, 8.06, 18.78], [-6.17, 6.31, 19.8], [-0.0, 7.81, 21.31], [-0.0, 6.1, 22.39], [-8.2, 4.38, 23.52], [-6.34, 5.89, 25.24], [-2.09, 4.27, 25.95], [-0.59, 6.9, 27.25], [-6.19, 3.41, 6.96], [-6.19, 1.69, 8.01], [-6.18, 8.08, 9.05], [-4.12, 1.53, 10.57], [-6.17, 3.88, 11.64], [-6.17, 2.16, 12.71], [-4.11, 3.66, 14.21], [-4.11, 1.91, 15.23], [-4.11, 0.17, 16.26], [-6.17, 1.66, 17.76], [-4.11, 3.99, 18.78], [-4.11, 2.24, 19.8], [-6.17, 3.74, 21.31], [-6.17, 2.02, 22.37], [-6.18, 0.3, 23.49], [-4.12, 1.76, 24.97], [-0.18, 0.31, 25.93], [-6.06, 2.19, 27.01], [-2.33, 2.92, 46.8], [-4.78, 3.75, 46.01], [-2.32, 2.95, 45.3], [-4.9, 3.8, 43.52], [-7.23, 4.56, 42.78], [-4.65, 3.71, 42.05], [-7.11, 4.52, 40.28], [-4.65, 3.71, 39.53], [-7.12, 4.52, 38.79], [-4.65, 3.71, 37.02], [-7.11, 4.53, 36.27], [-4.65, 3.71, 35.52], [-7.11, 4.52, 33.75], [-4.79, 3.72, 32.97], [-7.41, 4.61, 32.31], [-4.76, 3.81, 30.51], [-7.25, 4.51, 29.82], [-4.89, 3.74, 29.03], [-7.26, 4.55, 46.8], [-1.49, 5.38, 46.01], [-7.26, 4.58, 45.3], [-1.61, 5.43, 43.52], [-3.94, 6.19, 42.78], [-1.36, 5.34, 42.05], [-3.82, 6.15, 40.28], [-1.36, 5.34, 39.53], [-3.82, 6.15, 38.79], [-1.36, 5.34, 37.02], [-3.82, 6.15, 36.27], [-1.36, 5.34, 35.52], [-3.82, 6.15, 33.75], [-1.52, 5.36, 32.99], [-4.1, 6.17, 32.29], [-1.27, 5.27, 30.55], [-4.08, 6.22, 29.6], [-1.73, 5.32, 29.14], [-0.68, 7.81, 46.8], [-3.14, 0.49, 46.01], [-0.68, 7.83, 45.3], [-3.26, 0.54, 43.52], [-5.59, 1.31, 42.78], [-3.0, 0.45, 42.05], [-5.47, 1.27, 40.28], [-3.0, 0.45, 39.53], [-5.47, 1.27, 38.79], [-3.0, 0.45, 37.02], [-5.47, 1.27, 36.27], [-3.0, 0.45, 35.52], [-5.47, 1.27, 33.75], [-3.17, 0.47, 32.96], [-5.74, 1.33, 32.28], [-2.96, 0.38, 30.48], [-5.75, 1.33, 29.52], [-3.35, 0.52, 29.05], [-5.62, 1.3, 46.8], [-8.07, 2.12, 46.01], [-5.61, 1.32, 45.3], [-8.2, 2.17, 43.52], [-2.3, 2.93, 42.78], [-7.94, 2.08, 42.05], [-2.18, 2.9, 40.28], [-7.94, 2.08, 39.53], [-2.18, 2.9, 38.79], [-7.94, 2.08, 37.02], [-2.18, 2.9, 36.27], [-7.94, 2.08, 35.52], [-2.18, 2.9, 33.75], [-8.09, 2.09, 32.97], [-2.46, 2.91, 32.3], [-7.93, 2.09, 30.52], [-2.39, 2.87, 29.69], [-0.0, 2.11, 29.06], [-3.97, 6.18, 46.8], [-6.43, 7.01, 46.01], [-3.97, 6.21, 45.3], [-6.55, 7.06, 43.52], [-0.65, 7.82, 42.78], [-6.29, 6.97, 42.05], [-0.53, 7.78, 40.28], [-6.29, 6.97, 39.53], [-0.53, 7.78, 38.79], [-6.29, 6.97, 37.02], [-0.53, 7.78, 36.27], [-6.29, 6.97, 35.52], [-0.53, 7.78, 33.75], [-6.43, 7.0, 32.96], [-0.83, 7.84, 32.3], [-6.39, 7.05, 30.47], [-0.7, 7.69, 29.7], [-6.52, 6.95, 28.99]], "relaxed_positions_A": [[-4.14, 7.48, 6.96], [-4.13, 5.76, 8.01], [-4.13, 4.01, 9.05], [-2.06, 5.61, 10.57], [-4.12, 7.95, 11.64], [-4.11, 6.23, 12.71], [-2.06, 7.73, 14.21], [-2.06, 5.98, 15.23], [-2.06, 4.24, 16.26], [-4.11, 5.73, 17.76], [-2.06, 8.06, 18.78], [-2.06, 6.31, 19.8], [-4.11, 7.81, 21.31], [-4.12, 6.11, 22.38], [-4.14, 4.4, 23.45], [-1.94, 5.91, 24.83], [-6.13, 4.02, 26.11], [-4.06, 6.38, 27.05], [-2.08, 3.41, 6.96], [-2.08, 1.69, 8.01], [-2.07, 8.08, 9.05], [-0.01, 1.53, 10.57], [-2.06, 3.88, 11.64], [-2.06, 2.16, 12.71], [0.0, 3.66, 14.21], [0.0, 1.91, 15.23], [0.0, 0.17, 16.26], [-2.06, 1.66, 17.76], [0.0, 3.99, 18.78], [0.0, 2.24, 19.8], [-2.06, 3.74, 21.31], [-2.08, 2.02, 22.34], [-2.05, 0.29, 23.36], [-8.05, 1.93, 24.75], [-4.08, 0.01, 26.02], [-2.27, 2.59, 27.11], [-0.02, 7.48, 6.96], [-0.02, 5.76, 8.01], [-0.02, 4.01, 9.05], [-6.17, 5.61, 10.57], [-0.0, 7.95, 11.64], [0.0, 6.23, 12.71], [-6.17, 7.73, 14.21], [-6.17, 5.98, 15.23], [-6.17, 4.24, 16.26], [0.0, 5.73, 17.76], [-6.17, 8.06, 18.78], [-6.17, 6.31, 19.8], [0.0, 7.81, 21.31], [0.03, 6.1, 22.37], [-8.17, 4.37, 23.41], [-6.26, 5.83, 25.26], [-2.07, 4.27, 25.97], [-0.67, 6.94, 27.21], [-6.19, 3.41, 6.96], [-6.19, 1.69, 8.01], [-6.18, 8.08, 9.05], [-4.12, 1.53, 10.57], [-6.17, 3.88, 11.64], [-6.17, 2.16, 12.71], [-4.11, 3.66, 14.21], [-4.11, 1.91, 15.23], [-4.11, 0.17, 16.26], [-6.17, 1.66, 17.76], [-4.11, 3.99, 18.78], [-4.11, 2.24, 19.8], [-6.17, 3.74, 21.31], [-6.12, 2.02, 22.35], [-6.13, 0.3, 23.39], [-4.07, 1.71, 24.96], [-0.17, 0.33, 25.96], [-6.05, 2.15, 26.92], [-2.38, 2.84, 46.69], [-4.84, 3.67, 45.89], [-2.37, 2.87, 45.18], [-4.96, 3.72, 43.4], [-7.29, 4.48, 42.66], [-4.7, 3.63, 41.93], [-7.17, 4.44, 40.16], [-4.7, 3.63, 39.42], [-7.17, 4.44, 38.67], [-4.7, 3.63, 36.9], [-7.17, 4.44, 36.15], [-4.7, 3.63, 35.4], [-7.17, 4.44, 33.63], [-4.83, 3.7, 32.9], [-7.45, 4.61, 32.19], [-4.86, 3.61, 30.37], [-7.32, 4.54, 29.75], [-4.92, 3.88, 28.9], [-7.31, 4.47, 46.69], [-1.55, 5.3, 45.89], [-7.31, 4.5, 45.18], [-1.67, 5.35, 43.4], [-4.0, 6.11, 42.66], [-1.41, 5.26, 41.93], [-3.88, 6.07, 40.16], [-1.41, 5.26, 39.42], [-3.88, 6.07, 38.67], [-1.41, 5.26, 36.9], [-3.88, 6.07, 36.15], [-1.41, 5.26, 35.4], [-3.88, 6.07, 33.63], [-1.55, 5.31, 32.91], [-4.16, 6.19, 32.18], [-1.53, 5.33, 30.41], [-4.01, 6.16, 29.66], [-1.58, 5.18, 28.92], [-0.73, 7.73, 46.69], [-3.19, 0.41, 45.89], [-0.73, 7.75, 45.18], [-3.31, 0.46, 43.4], [-5.64, 1.23, 42.66], [-3.06, 0.37, 41.93], [-5.52, 1.19, 40.16], [-3.06, 0.37, 39.42], [-5.52, 1.19, 38.67], [-3.06, 0.37, 36.9], [-5.52, 1.19, 36.15], [-3.06, 0.37, 35.4], [-5.52, 1.19, 33.63], [-3.2, 0.44, 32.89], [-5.76, 1.32, 32.17], [-3.02, 0.35, 30.35], [-5.75, 1.3, 29.64], [-3.41, 0.53, 28.93], [-5.67, 1.22, 46.69], [-8.13, 2.04, 45.89], [-5.66, 1.24, 45.18], [-8.25, 2.09, 43.4], [-2.35, 2.85, 42.66], [-7.99, 2.0, 41.93], [-2.23, 2.82, 40.16], [-7.99, 2.0, 39.42], [-2.23, 2.82, 38.67], [-7.99, 2.0, 36.9], [-2.23, 2.82, 36.15], [-7.99, 2.0, 35.4], [-2.23, 2.82, 33.63], [-8.11, 2.05, 32.91], [-2.54, 2.93, 32.18], [-8.14, 2.17, 30.41], [-2.37, 2.81, 29.69], [0.05, 1.95, 28.93], [-4.02, 6.1, 46.69], [-6.48, 6.93, 45.89], [-4.02, 6.13, 45.18], [-6.6, 6.98, 43.4], [-0.71, 7.74, 42.66], [-6.35, 6.89, 41.93], [-0.59, 7.7, 40.16], [-6.35, 6.89, 39.42], [-0.59, 7.7, 38.67], [-6.35, 6.89, 36.9], [-0.59, 7.7, 36.15], [-6.35, 6.89, 35.4], [-0.59, 7.7, 33.63], [-6.46, 6.95, 32.91], [-0.86, 7.84, 32.18], [-6.48, 7.0, 30.4], [-0.67, 7.7, 29.7], [-6.5, 6.94, 28.9]], "largest_force_eV_per_A": 0.212}, "notes_on_the_results": {"warnings": ["In the slab of SrO₂, the elements' potentials have shifted from the bulk's by amounts that differ by 0.35 eV, and their mean places its edges.", "XeF₂ relaxed to a volume 9% under that of the measured structure from which it started."]}, "run_times": ["structure search with the learned potential PET-MAD and D3 (162 atoms): 567 s on 16 vCPUs (AMD EPYC).", "r²SCAN+rVV10 potentials and edges of a bulk crystal in our DFT code, 2 runs (3 atoms): 5 to 7 s each on 16 vCPUs (AMD EPYC, Intel Xeon).", "HSE06 band edges of a bulk crystal in our DFT code, 2 runs (3 atoms): 7 to 8 s each on 16 vCPUs (AMD EPYC, Intel Xeon).", "r²SCAN+rVV10 relaxation of a slab in our DFT code, 3 runs (72 to 162 atoms): 51 to 1,341 s each on 16 vCPUs (AMD EPYC, Intel Xeon).", "r²SCAN+rVV10 single point of a slab in our DFT code, 3 runs (72 to 162 atoms): 62 to 557 s each on 16 vCPUs (AMD EPYC, Intel Xeon)."]}